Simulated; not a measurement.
{"formula": "Ti2AlC0.5N0.5", "space_group": "P6_3/mmc", "property": "random alloy", "of": {"alloy": "Ti2AlC1-xNx", "x": 0.5}, "method": {"name": "r²SCAN on a special quasirandom cell of 64 atoms, at 0 K and without the entropy of mixing", "program": "The DFT code, and icet 4.0 for the arrangement", "known_error": "We have no test on such alloys, and in our tests on six alloys of two metals, the mixing energy missed the measured or fitted one by 17 meV per atom on average, and by 48 in Cu–Au."}, "notes": ["Neither end member was found to have moments, and the cell was calculated without spin.", "The distances are means over each shared site's 6 nearest atoms.", "The formation energy is relative to ω-Ti (lower in r²SCAN than its usual form), fcc Al, graphite and N₂ molecules."], "values": {"mixing_energy_meV_per_atom": -11.4, "interaction_parameter_eV_per_shared_site": -0.182, "formation_energy_eV_per_atom": -1.051, "density_g_per_cm3": 4.19, "volume_Å3_per_atom": 13.44, "volume_above_vegards_law_percent": -0.1, "mean_nearest_neighbour_distances_Å": {"Ti–C": 2.1, "Ti–N": 2.08}}, "structure": {"cell": {"a": 3.021, "c": 13.603}, "sites": [["Ti", "4f", "1/3", "2/3", 0.5845], ["Al", "2c", "1/3", "2/3", 0.25], [{"C": 0.5, "N": 0.5}, "2a", 0, 0, 0]], "relaxed_in": "r²SCAN", "starting_structure": "one between the relaxed Ti2AlC and Ti2AlN, both begun in the structure of Ti2AlC, which is a calculated one from the Materials Project"}, "ground_state": {"method": "r²SCAN", "program": "dft", "energy_above_hull_meV_per_atom": 0}, "notes_on_the_results": {"notes": ["The mixing energy takes the end members on the cell's own k-points, and would be −11.4 meV per atom with them on their usual meshes. In our tests on small cells of metals, the k-points left errors of up to 4 meV per atom in the mixing energy.", "The structure is the supercell's average, in Ti2AlC's symmetry, and the atoms lie up to 0.02 Å from its sites. A learned potential took the relaxation's first steps, and DFT finished it.", "Another structure of this formula, one from the Materials Project in space group P-3m1, lies 16 meV per atom above the crystal."]}, "run_times": {"this_property": ["r²SCAN single point, 12 runs (8 atoms): from 5 s (432 k-points, light settings) to 56 s (960 k-points) on 4 vCPUs, summing to 3.9 min.", "r²SCAN single point (64 atoms, 120 k-points): 8.3 min on 16 vCPUs (AMD EPYC).", "r²SCAN relaxation, 2 runs (8 atoms, 5 steps): 32 s (441 k-points) and 37 s (432 k-points) on 4 vCPUs.", "r²SCAN relaxation (64 atoms, 60 k-points, 5 steps): 22 min on 16 vCPUs (AMD EPYC).", "r²SCAN single point with band energies, 2 runs (8 atoms, 507 k-points): 8 s (bands at 164 k-points) and 10 s (bands at 174 k-points) on 4 vCPUs.", "The learned potential PET-MAD, first guess at the structure, which DFT may not use (8 atoms): 12 s on 4 vCPUs (AMD EPYC).", "The learned potential PET-MAD, relaxations of the shaken end members, with the choice of their supercell (64 atoms): 37 s on 4 vCPUs (AMD EPYC).", "icet and the learned potential PET-MAD, search for a special quasirandom structure, and its relaxation to start DFT from (64 atoms): 28 s on 4 vCPUs (AMD EPYC).", "Together these used 8.5 vCPU-hours.", "Its runs, timed or not, include those on its pure end members."]}}